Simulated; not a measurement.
{"formula": "Ti6Pd5Sb", "space_group": "Cmmm", "property": "orbital make-up of the electronic states", "method": {"name": "r²SCAN, with Löwdin's projections of the states", "program": "our DFT code", "known_error": "In our tests on 61 crystals, our DFT code and VASP agreed within 0.05 eV on a centre and 1 point on a share nine times in ten, but another choice of orbitals often changes a share by 10 to 60% of itself, and typically moves a centre by 0.1 eV, or by 0.3 for an early metal's d and 0.7 for a metal's p."}, "notes": ["Our DFT code projects the states on free atoms' orbitals, made orthogonal by Löwdin's method, and our own script averages over energy, so counts and shares are approximate.", "A shell's centre is the mean energy of the middle 80% of its filled states, over all its element's atoms, and its marks are the means around their 10% and 90% points. Its count includes its share of the bonds, so a formally empty shell has one too.", "Energies are from the Fermi level, and states are counted down to −12 eV, or −17 for Ti 3d, Sb 5s and Sb 5p. A shell may have gaps between its marks, so its centre is a mean and needn't be a level. Weight in a distant band can pull a mark far out, and the centre too.", "Densities of states are of both spins, and are converged to about 5%, except beside narrow peaks and in dips. Those at the Fermi level are averaged over about 0.1 eV, so beside a steep edge they take in its tail.", "The rest of the states lies in shells that aren't named, such as most elements' outer s, or in no orbital, as between the atoms. Most metals' empty p shells aren't projected on, so their neighbours' counts and shares take in part of that weight.", "These states are calculated without spin–orbit coupling, which would split Sb 5p.", "The remaining notes are on the crystal's structure and ground state.", "r²SCAN can give a metal moments that are too large, or that the real one lacks, and can choose the wrong order."], "values": {"filled_shells": {"Ti 3d": {"electrons_per_atom": 2.9, "centre_eV": -1.75, "lower_mark_eV": -4.6, "upper_mark_eV": -0.2}, "Pd 4d": {"electrons_per_atom": 9.2, "centre_eV": -3.74, "lower_mark_eV": -5.0, "upper_mark_eV": -2.2}, "Sb 5s": {"electrons_per_atom": 1.5, "centre_eV": -10.62, "lower_mark_eV": -11.4, "upper_mark_eV": -4.9}, "Sb 5p": {"electrons_per_atom": 3.7, "centre_eV": -4.3, "lower_mark_eV": -6.2, "upper_mark_eV": -1.5}}, "states_at_the_fermi_level_per_eV_per_atom": 0.74, "mean_states_per_eV_per_atom_in_ranges_from_the_fermi_level": {"−1.5 to 0 eV": 0.83, "−0.3 to 0 eV": 0.96, "0 to 0.3 eV": 0.67, "0 to 1.5 eV": 0.99}, "shares_at_the_fermi_level_percent": {"Ti 3d": 70, "Pd 4d": 13, "Sb 5p": 2, "the rest": 15}, "states_at_the_fermi_level_per_eV_per_atom_of_its_element": {"Ti 3d": 1.04, "Pd 4d": 0.22, "Sb 5s": 0.022, "Sb 5p": 0.16}}, "structure": {"cell": {"a": 4.003, "b": 12.143, "c": 7.935}, "sites": [["Ti", "4k", 0, 0, 0.2339], ["Ti", "8n", 0, 0.3303, 0.2449], ["Pd", "2b", 0.5, 0, 0], ["Pd", "4i", 0, 0.1676, 0], ["Pd", "4j", 0, 0.1685, 0.5], ["Sb", "2c", 0.5, 0, 0.5]], "relaxed_in": "r²SCAN", "starting_structure": "a calculated one from the Alexandria database"}, "ground_state": {"method": "r²SCAN", "program": "our DFT code", "energy_above_hull_meV_per_atom": 54, "magnetic_order": "antiferromagnetic"}, "notes_on_the_results": {"notes": ["Within 1.5 eV of the Fermi level the density of states, per eV and atom and averaged over about 0.1 eV, is highest (1.41) at +0.75 eV. Within 1.5 eV of the Fermi level it is lowest (0.64) at −1.30 eV."]}, "run_times": {"this_property": ["Our DFT code, r²SCAN single point with density of states (12 atoms, 405 k-points, 2,601-point k-mesh for the density of states, spin-polarised): 5.2 min on 16 vCPUs (Intel Xeon)."]}}